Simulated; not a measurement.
{"subject": "Segregation of Cu to the coincidence interface of Mo(110) with two sheets of graphene", "series": ["Guests at the coincidence interface of Mo(110) with two sheets of graphene, in which the guest changes", "Cu at the interfaces of Mo (bcc), in which the other material or the faces that meet changes"], "method": "Plane-wave PAW r²SCAN+rVV10, at a cutoff of 450 eV, with no spin–orbit coupling, zero-point energy or entropy. The periodic cell has 184 sites and one guest for every 1.12 nm² of the interface, 10.4 Å from its images. Its size is fixed, and its second interface, whose atoms are held, is 13.3 Å away across the Mo. The learned potential PET-MAD proposed forms at the interface from 47 starts. r²SCAN+rVV10 relaxed 6 of those forms, mostly the likeliest to be lowest. The perfect crystal, in a cell of 128 sites, was searched likewise. The starts had the guest both on sites and in holes, and an atom that it replaces goes to the perfect crystal. A guest beside a vacancy wasn't tried, and a large one may lie lower there. Nor was it tried on the sites of the C or inside that, where it may lie lower. Relaxations ran to 0.015 eV/Å, looser than the program's default, on 4 k-points with a Gaussian smearing of 0.25 eV. Each energy is a single point on 28 k-points, at a smearing of 0.15 eV, with a search for lower electronic states, extrapolated to no smearing. In those the program solves a few k-points and interpolates to the rest, which isn't its default, and the search's trials take a coarser mesh. The other cells' meshes are about as dense. The other methods are such single points on r²SCAN+rVV10's lowest structures, scaled to their own volume of Mo: rev-vdW-DF2 (390 eV, lengths × 1.0015) and RPBE+D4 (390 eV, lengths × 0.9959). Neighbours are an element's atoms up to 1.25 times as far as its nearest. A segregation energy is a form's energy less that of the guest's lowest form in the perfect crystal, so a negative one means that the interface binds it. Whether the guest would dissolve or precipitate isn't tested.", "known_errors": "In our tests on 6 cases at interfaces, twice the area moved the lowest segregation energy by 0.04 eV on average (8% of the mean size, and at most 0.11 eV), and the change in the work of separation by 0.07 eV on average (8% of the mean size, and at most 0.18 eV). Harder searches on other potentials found a form over 0.05 eV lower, in the bulk or at the interface, in none of 20 random cases, and on the faces in 4 of 20. None of those tests had a compound wire or SiO2. ", "lab_check": "Too few measurements could be compared to pass or fail our segregation energies at interfaces. Against the only one, a loosely measured enthalpy at Al's interface with Al₂O₃, r²SCAN bound the guest too weakly, by 57% of the measured size.", "clean_interface": {"method": "r²SCAN+rVV10", "surface_cells_of_wire_and_partner": [16, 22], "angle_between_their_shortest_lattice_vectors_deg": 6.2, "wire_strain_percent": 0, "partner_principal_strains_percent": [-0.1, -2.6], "wire_thickness_A": 13.3, "partner_thickness_A": 5.9, "wire_atoms_in_a_full_layer": 16, "wire_atoms_added_at_the_interface": 0, "wires_outer_layers": [{"atoms": 16, "spacing_from_the_partners_first_layer_A": 2.43}], "pairs_across_the_interface": {"Mo-C": {"shortest_A": 2.25, "within_2.76_A": {"pairs_per_nm2": 33.1, "mean_A": 2.51}}}, "work_of_separation_J_m2": 0.99, "work_of_parting_one_layer_within_the_wire_J_m2": 6.68, "found_by": "learned potentials' searches over translations and the number of the wire's atoms, with the lowest forms relaxed in r²SCAN+rVV10. The orientation and termination were chosen, and the interface was kept sharp."}, "doubts": ["Some of these results are doubtful; see the notes after them."], "in_the_perfect_crystal": [{"form": "in place of Mo", "r²SCAN+rVV10": {"site_without_the_guest": {"neighbours": "14 Mo at a mean 2.90 Å", "Voronoi_volume_A3": 15.5}, "guest_to_neighbours_A": {"Mo": [2.74, 2.74, 2.74, 2.74, 2.74, 2.74, 2.74, 2.74, 3.09, 3.09, 3.09, 3.09, 3.09, 3.09]}, "guest_Voronoi_volume_A3": 15.5, "largest_move_of_the_host_A": 0.05, "guest_Bader_charge_e": -0.36, "guest_Hirshfeld_moment_muB": 0.0}, "rev-vdW-DF2": {"guest_Hirshfeld_moment_muB": 0.0}, "RPBE+D4": {"guest_Hirshfeld_moment_muB": 0.0}}], "at_the_interface": [{"form": "in place of Mo, 1.2 Å from the plane", "such_places_per_nm2": 0.89, "r²SCAN+rVV10": {"site_without_the_guest": {"neighbours": "10 Mo at a mean 2.86 Å and 9 C at a mean 3.31 Å", "Voronoi_volume_A3": 16.4}, "guest_to_neighbours_A": {"Mo": [2.57, 2.58, 2.74, 2.75, 2.76, 2.78, 2.9, 2.92, 3.1, 3.11], "C": [3.23, 3.25, 3.3, 3.39, 3.45, 3.57, 3.69, 3.7, 3.82, 3.95]}, "guest_Voronoi_volume_A3": 16.7, "largest_move_of_the_host_A": 0.1, "guest_Bader_charge_e": -0.37, "guest_Hirshfeld_moment_muB": 0.0, "segregation_energy_eV": -1.0}, "rev-vdW-DF2": {"guest_Hirshfeld_moment_muB": 0.0}, "RPBE+D4": {"guest_Hirshfeld_moment_muB": 0.0}}, {"form": "in place of Mo, 1.2 Å from the plane (the roomiest site)", "such_places_per_nm2": 0.89, "r²SCAN+rVV10": {"site_without_the_guest": {"neighbours": "10 Mo at a mean 2.86 Å and 10 C at a mean 3.43 Å", "Voronoi_volume_A3": 16.6}, "guest_to_neighbours_A": {"Mo": [2.58, 2.58, 2.75, 2.75, 2.76, 2.78, 2.9, 2.92, 3.1, 3.13], "C": [3.27, 3.28, 3.32, 3.34, 3.51, 3.52, 3.76, 3.76, 3.82, 3.83]}, "guest_Voronoi_volume_A3": 16.7, "largest_move_of_the_host_A": 0.1, "guest_Bader_charge_e": -0.37, "guest_Hirshfeld_moment_muB": 0.0, "segregation_energy_eV": -0.98}}, {"form": "in place of Mo, 1.2 Å from the plane", "such_places_per_nm2": 0.89, "r²SCAN+rVV10": {"site_without_the_guest": {"neighbours": "5 C at a mean 2.86 Å and 10 Mo at a mean 2.89 Å", "Voronoi_volume_A3": 15.6}, "guest_to_neighbours_A": {"Mo": [2.56, 2.57, 2.74, 2.75, 2.76, 2.77, 2.89, 2.93, 3.08, 3.13], "C": [3.11, 3.21, 3.22, 3.35, 3.5, 3.51, 3.58, 3.7, 3.75]}, "guest_Voronoi_volume_A3": 16.4, "largest_move_of_the_host_A": 0.3, "guest_Bader_charge_e": -0.37, "guest_Hirshfeld_moment_muB": 0.0, "segregation_energy_eV": -0.89}}, {"form": "in place of Mo, 1.2 Å from the plane", "such_places_per_nm2": 0.89, "r²SCAN+rVV10": {"site_without_the_guest": {"neighbours": "4 C at a mean 2.57 Å and 10 Mo at a mean 2.87 Å", "Voronoi_volume_A3": 14.5}, "guest_to_neighbours_A": {"Mo": [2.51, 2.57, 2.69, 2.74, 2.75, 2.78, 2.86, 2.91, 3.03], "C": [2.88, 3.01, 3.16, 3.25, 3.3, 3.35, 3.41, 3.56]}, "guest_Voronoi_volume_A3": 15.6, "largest_move_of_the_host_A": 0.56, "guest_Bader_charge_e": -0.35, "guest_Hirshfeld_moment_muB": 0.0, "segregation_energy_eV": -0.71}}, {"form": "in place of Mo, 1.3 Å from the plane", "such_places_per_nm2": 0.89, "r²SCAN+rVV10": {"site_without_the_guest": {"neighbours": "4 C at a mean 2.54 Å and 10 Mo at a mean 2.87 Å", "Voronoi_volume_A3": 14.3}, "guest_to_neighbours_A": {"C": [2.24, 2.34, 2.78], "Mo": [2.59, 2.6, 2.74, 2.74, 2.76, 2.76, 2.96, 2.96, 3.13, 3.14]}, "guest_Voronoi_volume_A3": 14.0, "largest_move_of_the_host_A": 0.32, "guest_Bader_charge_e": -0.2, "guest_Hirshfeld_moment_muB": 0.0, "segregation_energy_eV": -0.63}}, {"form": "in place of Mo, 1.3 Å from the plane (the tightest site)", "such_places_per_nm2": 0.89, "r²SCAN+rVV10": {"site_without_the_guest": {"neighbours": "3 C at a mean 2.43 Å and 10 Mo at a mean 2.87 Å", "Voronoi_volume_A3": 14.2}, "guest_to_neighbours_A": {"C": [2.2, 2.3], "Mo": [2.57, 2.63, 2.73, 2.74, 2.74, 2.75, 2.96, 2.98, 3.1, 3.2]}, "guest_Voronoi_volume_A3": 13.8, "largest_move_of_the_host_A": 0.34, "guest_Bader_charge_e": -0.19, "guest_Hirshfeld_moment_muB": 0.0, "segregation_energy_eV": -0.6}}], "lowest_form": {"segregation_energy_eV": {"r²SCAN+rVV10": -1.0, "rev-vdW-DF2": -0.93, "RPBE+D4": -0.78}, "agreement": "The methods agree on the sign. In r²SCAN+rVV10, rev-vdW-DF2 and RPBE+D4 the interface binds the guest. They span 0.22 eV, or 22% of the largest."}, "cohesion": {"method": "The cell is parted between its two materials by 13 Å of vacuum, with a dipole correction, and relaxed. The change in the work of separation is the guest's energy on the faces less that in its lowest form at the interface (Rice and Wang's measure), so a positive one strengthens it and a negative one embrittles it. This is ideal brittle parting, with no plasticity, and it matters only as far as the guest gathers there. r²SCAN+rVV10 relaxed 5 of the potential's forms on the faces. The two materials stay joined at the cell's second interface.", "lab_check": "This sort missed its lab check, of the sign of a guest's effect on adhesion. With the guest in the lowest form that counted on either face, r²SCAN (in some cases r²SCAN+rVV10) had the right sign in 12 of 13 cases where it lowers a measured adhesion, and in 6 of 11 where it raises one (3 of 11 before we found values on oxides' faces unsound, and stopped counting them). With the guest kept on the wire's face those were 9 of 13 and 9 of 11. Most of the measurements are loose, and a bare face can be far more reactive than a real one.", "doubts": ["Some of these results are doubtful; see the notes after them."], "with_the_guest_on_the_face_of_the_wire": {"form": "in place of Mo, in the outermost plane of the face of Mo", "r²SCAN+rVV10": {"site_without_the_guest": {"neighbours": "10 Mo at a mean 2.86 Å"}, "guest_to_neighbours_A": {"Mo": [2.65, 2.65, 2.77, 2.77, 2.77, 2.78, 3.0, 3.0, 3.1, 3.1]}, "largest_move_of_the_host_A": 0.25, "guest_Bader_charge_e": -0.43, "guest_Hirshfeld_moment_muB": 0.0, "change_in_work_function_eV": -0.02, "segregation_energy_eV": -0.97}, "rev-vdW-DF2": {"guest_Hirshfeld_moment_muB": 0.0}, "RPBE+D4": {"guest_Hirshfeld_moment_muB": 0.0}, "change_in_work_of_separation_eV_per_guest": {"r²SCAN+rVV10": 0.03, "rev-vdW-DF2": -0.01, "RPBE+D4": -0.15}, "at_this_coverage": {"r²SCAN+rVV10": {"J_m2": 0.0, "percent_of_the_clean_work": 0.4}}, "agreement": "In RPBE+D4 it lowers the work of separation of the interface. In r²SCAN+rVV10 and rev-vdW-DF2 the value is within 0.05 eV of zero. They span 0.18 eV, or 120% of the largest."}, "with_the_guest_on_the_face_of_the_other_material": {"form": "added, 2.1 Å beyond the outermost plane of the face of C", "r²SCAN+rVV10": {"guest_to_neighbours_A": {"C": [2.12, 2.14]}, "largest_move_of_the_host_A": 0.11, "guest_Bader_charge_e": 0.13, "guest_Hirshfeld_moment_muB": 0.74, "change_in_work_function_eV": 0.39, "segregation_energy_eV": 2.32}, "rev-vdW-DF2": {"guest_Hirshfeld_moment_muB": 0.64}, "RPBE+D4": {"guest_Hirshfeld_moment_muB": 0.67}, "change_in_work_of_separation_eV_per_guest": {"r²SCAN+rVV10": 3.33, "rev-vdW-DF2": 3.07, "RPBE+D4": 3.21}, "at_this_coverage": {"r²SCAN+rVV10": {"J_m2": 0.48, "percent_of_the_clean_work": 48.2}}, "agreement": "The methods agree on the sign. In r²SCAN+rVV10, rev-vdW-DF2 and RPBE+D4 it raises the work of this parting, which isn't the easiest. They span 0.26 eV, or 8% of the largest."}, "notes_on_the_results": {"doubts": ["The host's moves on the faces count from a stored cell, which moves by up to 0.4 Å with no guest.", "In RPBE+D4, on the faces, the program questioned a state or an energy (dispersion_reference_change)."]}}, "structure": {"about": "The lowest form at the interface, relaxed in r²SCAN+rVV10, in Å, from the guest outwards. The interface is normal to z.", "cell": [[1.815, 10.267, 0.0], [-9.982, 5.133, 0.0], [1.536, -0.864, 19.158]], "atoms": "Cu 0.00 0.00 0.00; Mo 0.91 1.33 -2.00; Mo -0.94 -1.29 -2.02; Mo 0.91 -2.58 0.14; Mo -2.74 0.01 0.20; Mo 2.75 0.01 0.22; Mo -0.90 2.62 0.26; Mo 1.76 -1.26 -1.92; Mo -1.79 1.27 -1.93; Mo 1.78 2.53 0.23; Mo -1.79 -2.54 0.19; C -0.78 0.92 2.99; C -1.18 -0.41 3.00; C 0.59 1.21 3.01; C 1.56 0.21 3.01; C -0.21 -1.41 3.15; C 1.17 -1.11 3.18; C -1.73 1.90 2.65; C -2.52 -0.71 2.62; C 0.99 2.52 2.69; C 2.90 0.50 2.63; C -0.59 -2.73 2.92; Mo 0.00 0.01 -4.20; C 2.15 -2.12 3.05; C -3.11 1.61 2.48; Mo 0.01 -3.83 -1.96; Mo 3.60 1.28 -1.98; C -3.51 0.28 2.48; C -2.92 -2.04 2.44; Mo -0.01 3.85 -1.96; C -1.33 3.23 2.54; Mo -3.63 -1.25 -2.00; C 0.03 3.54 2.55; Mo 3.58 -2.53 0.22; C -1.93 -3.03 2.54; Mo -3.65 2.57 0.16; C 2.34 2.85 2.57; C 3.31 1.84 2.45; C 3.89 -0.49 2.52; C 3.50 -1.83 2.71; C 0.37 -3.74 2.98; C 1.75 -3.45 3.05; Mo 0.91 -2.56 -4.20; Mo 2.72 0.00 -4.21; Mo -0.92 2.57 -4.21; Mo -2.74 0.02 -4.21; Mo 4.51 -1.29 -1.99; Mo 2.72 -3.85 -1.97; Mo -2.71 -3.84 -1.99; Mo 2.72 3.88 -1.94; Mo -2.73 3.85 -2.01; Mo -4.55 1.29 -1.98; Mo -4.54 -2.52 0.12; Mo 4.54 2.55 0.15; Mo 0.88 5.15 0.22; Mo 1.80 2.57 -4.19; Mo -1.82 -2.56 -4.21; C -2.31 4.25 2.35; C -4.11 2.61 2.42; C -4.31 -2.35 2.34; Mo 5.44 -0.01 0.13; Mo 1.78 -5.18 0.23; C -4.92 -0.02 2.42; C -2.34 -4.37 2.37; C 0.44 4.88 2.51; Mo -1.84 5.20 0.13; C 4.69 2.16 2.41; C -0.02 -5.06 2.70; C 5.28 -0.18 2.39; C 4.48 -2.82 2.55; C -3.71 3.95 2.30; C 2.71 -4.45 2.80; C -5.31 -1.35 2.31; Mo 3.61 -2.55 -4.19; C -0.16 -0.04 6.11; Mo -3.63 2.57 -4.19; C 5.68 1.15 2.28; C 0.24 1.29 6.11; C -1.54 -0.36 6.11; C -1.91 5.57 2.37; C 4.08 -4.15 2.58; C 0.83 -1.05 6.23; C -0.73 2.30 5.92; C -2.50 0.65 5.96; C -1.94 -1.70 5.96; C -2.10 1.99 5.88; C 1.64 1.58 6.19; Mo -0.92 -1.28 -6.41; Mo 0.90 1.29 -6.42; C 0.43 -2.38 6.16; C 2.23 -0.75 6.22; C 2.63 0.58 6.12; Mo 4.52 2.58 -4.21; C 0.94 -6.08 2.64; Mo 0.90 5.13 -4.20; Mo -4.54 -2.56 -4.21; C -0.96 -2.69 6.09; C 2.30 -5.77 2.63; C -3.29 -2.00 5.60; Mo 1.81 -1.28 -6.43; Mo 4.51 -5.09 0.16; Mo -1.83 1.29 -6.43; C -0.34 3.62 5.81; Mo 1.80 -5.13 -4.21; Mo -1.82 5.14 -4.21; Mo -5.46 0.01 -4.21; C -3.86 0.32 5.83; C 2.04 2.92 6.09; C -4.25 -0.99 5.57; C 3.22 -1.76 6.11; C -3.06 3.01 5.77; C 1.43 -3.38 6.24; C 1.04 3.91 6.01; C 4.02 0.89 6.00; C -1.36 -4.03 5.92; C -3.67 -3.32 5.39; C -1.29 4.62 5.53; C 2.83 -3.09 6.15; C -2.67 4.32 5.49; Mo -0.02 -3.84 -6.42; Mo 0.00 3.85 -6.42; Mo 3.62 1.29 -6.43; Mo -3.64 -1.28 -6.43; C -2.90 6.58 2.24; Mo 3.62 -6.40 -2.01; C 3.44 3.21 6.02; C 4.42 2.23 5.85; Mo -3.65 6.43 -2.03; C 5.01 -0.10 5.88; C 4.61 -1.44 6.06; C 1.03 -4.72 6.13; C -0.37 -5.01 6.05; C -4.41 2.68 5.94; C 3.27 -6.78 2.39; Mo 2.72 -3.85 -6.43; Mo 2.72 3.86 -6.43; Mo 4.53 -1.28 -6.44; Mo -2.74 -3.85 -6.43; Mo -2.74 3.86 -6.44; Mo -4.56 1.30 -6.44; Mo -4.55 5.14 -4.21; C 3.80 -4.10 5.96; C -0.89 5.95 5.55; C 5.77 2.52 5.51; Mo -0.26 0.39 8.37; C -3.63 5.33 5.51; C 2.02 -5.72 6.05; Mo -0.01 0.00 -8.61; C 3.41 -5.43 5.86; Mo 0.62 -2.18 8.40; C 5.16 -3.79 5.93; Mo 2.43 0.44 8.38; Mo -3.00 0.41 8.29; Mo -2.12 -2.12 8.31; Mo -1.20 2.97 8.29; Mo 1.52 3.00 8.36; Mo 0.90 -2.56 -8.62; Mo -0.92 2.57 -8.63; Mo -2.76 0.00 -8.64; Mo 2.74 0.01 -8.65; C -3.24 6.65 5.34; Mo -1.85 -2.58 -8.64; Mo 1.83 2.58 -8.65; Mo 3.31 -2.12 8.37; C 4.36 -6.42 5.57; Mo -3.93 3.00 8.28; Mo -1.23 -4.70 8.33; Mo 1.53 -4.74 8.38; Mo 3.62 -2.57 -8.69; Mo -3.64 2.58 -8.69; Mo 5.17 0.40 8.29; Mo 3.62 -6.41 -6.44; Mo -3.65 6.42 -6.44; Mo 4.27 2.97 8.31; Mo -4.82 -2.15 8.36; Mo 0.90 5.13 -8.65; Mo 4.53 2.58 -8.68; Mo -4.56 -2.58 -8.66; Mo 1.80 -5.13 -8.65; Mo -1.82 5.12 -8.65; Mo -5.47 0.00 -8.68; Mo -2.10 5.56 8.37; Mo 4.25 -4.69 8.30; Mo -4.53 5.14 -8.68"}, "notes_on_the_results": {"doubts": ["In RPBE+D4, at the interface, the program questioned a state or an energy (dispersion_reference_change)."]}, "run_times": ["r²SCAN+rVV10 stresses of the perfect crystal, for its lattice, in the DFT code (1 atoms): 11 s on 16 vCPUs (AMD EPYC).", "relaxations with the learned potential PET-MAD, which propose the guest's sites, 3 runs (128 to 184 atoms): 126 to 280 s each on 16 vCPUs (AMD EPYC, Intel Xeon).", "r²SCAN+rVV10 relaxation, 13 runs (128 to 184 atoms): 210 to 2,139 s each on 8 vCPUs (AMD EPYC, Intel Xeon).", "r²SCAN+rVV10 single point, with a search for lower electronic states, in the DFT code (128 atoms): 28 s on one H200.", "r²SCAN+rVV10 single point, with a search for lower electronic states, in the DFT code, 8 runs (128 to 184 atoms): 476 to 1,950 s each on 16 vCPUs (AMD EPYC, Intel Xeon).", "rev-vdW-DF2 stresses of the perfect crystal, for its lattice, in the DFT code (1 atoms): 12 s on 16 vCPUs (AMD EPYC).", "rev-vdW-DF2 single point, with a search for lower electronic states, in the DFT code, 3 runs (128 to 184 atoms): 175 to 597 s each on 16 vCPUs (AMD EPYC, Intel Xeon).", "RPBE+D4 stresses of the perfect crystal, for its lattice, in the DFT code (1 atoms): 9 s on 16 vCPUs (AMD EPYC).", "RPBE+D4 single point, with a search for lower electronic states, in the DFT code, 3 runs (128 to 184 atoms): 310 to 568 s each on 16 vCPUs (Intel Xeon).", "r²SCAN+rVV10 single point, with a search for lower electronic states, in the DFT code, 4 runs (184 to 185 atoms): 36 to 119 s each on one H100.", "rev-vdW-DF2 single point, with a search for lower electronic states, in the DFT code, 4 runs (184 to 185 atoms): 29 to 34 s each on one H100.", "RPBE+D4 single point, with a search for lower electronic states, in the DFT code, 4 runs (184 to 185 atoms): 29 to 40 s each on one H100.", "r²SCAN+rVV10 relaxation, 5 runs (184 to 185 atoms): 30 to 65 s each on one H100.", "r²SCAN+rVV10 relaxation, 3 runs (184 to 185 atoms): 752 to 1,321 s each on 16 vCPUs (Intel Xeon).", "r²SCAN+rVV10 single point, with a search for lower electronic states, in the DFT code, in which at least one calculation stopped for want of memory (185 atoms): 3,084 s on 16 vCPUs (AMD EPYC)."]}